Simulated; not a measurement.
{"formula": "Na3LiFeH6", "space_group": "R-3m", "property": "effective masses", "method": {"name": "r²SCAN without spin–orbit coupling or phonons, as the bare bands' conductivity masses, averaged over each edge's carriers at 300 K", "program": "The DFT code and BoltzTraP2 26.3.1"}, "notes": ["A carrier's mass is the harmonic mean over directions.", "The distance to the next band is the least at one k-point, among the states within 0.1 eV of the edge.", "Coordinates of k are in the reciprocal axes of the conventional cell.", "The remaining notes are on the crystal's structure and ground state.", "The gap in r²SCAN is typically 20 to 30% too narrow, by our tests.", "r²SCAN puts the magnetic metals Cr, Fe and Co too low in energy beside many of their compounds, so this crystal's energy above the hull may be too high."], "caution": "Some of these results are doubtful; see the notes after them.", "structure": {"cell": {"a": 9.465, "c": 4.912}, "sites": [["Na", "9d", 0.5, 0, 0.5], ["Li", "3b", 0, 0, 0.5], ["Fe", "3a", 0, 0, 0], ["H", "18h", 0.0799, 0.9201, 0.1978]], "relaxed_in": "r²SCAN", "starting_structure": "a calculated one, made by putting other elements into a structure from the Materials Project or the Crystallography Open Database and relaxing it with the learned potential PET-OMat"}, "values": {"electron_mass_mₑ": 0.97, "electron_masses_by_direction_mₑ": {"in the ab plane": 1.0, "along c": 0.87}, "electron_density_of_states_mass_mₑ": 1.8, "effective_density_of_conduction_states_at_300_K_per_cm3": 6.3e+19, "conduction_bottom_at": "zone-boundary point k = (0, 1, 0.5)", "distance_to_the_next_conduction_band_eV": 0.0, "hole_mass_mₑ": 16, "hole_masses_by_direction_mₑ": {"in the ab plane": 14, "along c": 23}, "hole_density_of_states_mass_mₑ": 22, "effective_density_of_valence_states_at_300_K_per_cm3": 2.7e+21, "valence_top_at": "zone-boundary point k = (0.5, 0.5, 0)", "distance_to_the_next_valence_band_eV": 0.0}, "ground_state": {"method": "r²SCAN", "program": "dft", "energy_above_hull_meV_per_atom": 19, "magnetic_order": "none"}, "notes_on_the_results": {"notes": ["Two bands meet at the conduction bottom, to within 5 meV.", "HSE06 puts the conduction bottom at Γ, so the electrons' masses may differ from these.", "The gap of these bands, 1.79 eV, is well under HSE06's with spin–orbit coupling, 3.53, but HSE06 can overstate the gaps of such compounds, so either may be the nearer."], "on_the_method": {"known_error": "We have no test on bands as narrow as its holes', whose masses depend strongly on the functional, and whose real carriers often hop as small polarons."}}, "run_times": {"this_property": ["r²SCAN single point with band energies, 2 runs (11 atoms, 80 k-points): 7 s (bands at 47 k-points) and 8 s (bands at 64 k-points) on 4 vCPUs (Intel Xeon).", "r²SCAN single point with band energies, 4 runs (11 atoms, 80 k-points): from 5 s (bands at 264 k-points) to 20 s (bands at 320 k-points) on 16 vCPUs (Intel Xeon), summing to 36 s.", "BoltzTraP2, band interpolation and Boltzmann transport (11 atoms, 5 bands, 591 irreducible k-points): 33 s on 4 vCPUs (AMD EPYC).", "Together these used 13 vCPU-minutes."]}}